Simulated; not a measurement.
{"formula": "Rb2WO4", "space_group": "C2/m", "property": "point defect", "of": {"defect": "Cl on O's site", "site": ["O", "8j", 0.1421, 0.2681, 0.0782]}, "method": {"name": "HSE06 supercell at one k-point, with the atoms held where r²SCAN left them after a search in PBEsol, and corrected for its size", "program": "VASP 6.6.1, with our DFT code for the band gap and the permittivities, and pydefect 0.10.1 for the correction"}, "notes": ["The study in r²SCAN has these doubts. A charge more negative than −1 would be unusual for this defect, and isn't counted. Its last electrons may be trapped on the host's atoms beside it. Whether a charge more negative than −1 is stable isn't known, since that turns on an energy that this method can't give. The hybrid ran only on its structures, so a level beside a charge of −2 isn't settled here either.", "Only the nearest neighbours are listed, so longer bonds may be left out.", "In such a compound of W, HSE06's gap may be too wide as well as too narrow, and the levels' depths err with it.", "The remaining notes are on the crystal's structure and ground state.", "In a wide-gap oxide of Ti, V, Nb, Ta, Mo or W, the gap in r²SCAN is typically 0 to 15% below the measured edge of absorption, by our tests."], "caution": "Some of these results are doubtful; see the notes after them.", "structure": {"cell": {"a": 12.874, "b": 6.27, "c": 7.874, "beta": 115.82}, "sites": [["Rb", "4i", 0.0104, 0, 0.2368], ["Rb", "4i", 0.3444, 0, 0.2553], ["W", "4i", 0.3257, 0, 0.7774], ["O", "4i", 0.1746, 0, 0.6258], ["O", "4i", 0.4097, 0, 0.6472], ["O", "8j", 0.1421, 0.2681, 0.0782]], "relaxed_in": "r²SCAN", "starting_structure": "a measured one from the Crystallography Open Database"}, "values": {"host_band_gap_eV": 6.17, "stable_charges": [1, 0, -1], "further_charges_may_be_stable": true, "transition_levels": [{"charges": "+1/0", "above_valence_band_eV": 4.14, "below_conduction_band_eV": 2.03}, {"charges": "0/-1", "above_valence_band_eV": 5.08, "below_conduction_band_eV": 1.1}]}, "ground_state": {"method": "r²SCAN", "program": "our DFT code", "energy_above_hull_meV_per_atom": 0, "magnetic_order": "none"}, "notes_on_the_results": {"notes": ["Charges from +1 to −3 were calculated, in a supercell of 56 atoms whose images lie 10.1 Å apart. There, at one mean-value k-point, away from Γ, VASP relaxed 19 defect structures with PBEsol, and then, with r²SCAN, the best at each charge that the defect held. A relaxation stops, often at its first step in the second functional, once it is predicted to gain under 4 meV more in the first or 8 meV in the second, and that gain is counted. One that runs out of steps may have up to 50 meV left. The size correction (after Kumagai and Oba) uses a static permittivity of 5.0 to 8.0 by axis. Of three sites it is on the one that is lowest at a charge of +1, by 0.04 and 0.04 eV in PBEsol. Its other charges were started only there, and on another site its levels may differ.", "VASP then ran HSE06 on five of the defect's structures and on the perfect cell, with the atoms held. Those are the states that were stable in r²SCAN or might become so, and the hybrid hasn't tested any other charge. The valence-band top is the perfect cell's highest level, moved by r²SCAN's step from its k-point to the true top, and the gap of 6.2 eV is HSE06's by our DFT code. These values leave out spin–orbit coupling, which hardly changes the ground state's gap.", "As the Fermi level rises through the gap, the defect's charge goes from +1 to 0, then −1. (+1/0) lies 4.14 eV above the valence-band top and 2.03 eV below the conduction-band bottom. (0/−1) lies 5.08 eV above the valence-band top and 1.10 eV below the conduction-band bottom.", "Counting from the valence-band top, the study from r²SCAN's energies, in the same gap, has (+1/0) at 4.14 eV; (0/−1) at 5.10 eV; (−1/−2) at 6.15 eV. Not all of that study's levels are settled.", "At a charge of +1, it has 1 W at 2.27 Å and 2 Rb at 3.16 Å, where O had 1 W at 1.78 Å and 2 Rb at 2.90 to 2.93 Å. At a charge of 0, with one unpaired electron and 81% of the atoms' spin on one W, it has 1 W at 2.38 Å and 4 Rb at 3.03 to 3.28 Å, where O had 1 W at 1.78 Å and 4 Rb at 2.90 to 3.07 Å, and lies 0.3 Å off the site. At a charge of −1, it has 4 Rb at 2.92 to 3.09 Å, 1 W at 3.03 Å and 7 O at 3.18 to 3.55 Å, where O had 1 W at 1.78 Å, 7 O at 2.89 to 3.71 Å and 4 Rb at 2.90 to 3.07 Å, and lies 0.5 Å off the site, and one W atom has moved 0.8 Å away from the defect's site."], "on_the_method": {"known_error": "Twenty donors' levels were 0.13 eV from measured ones on average, but the eight deeper than 0.1 eV were 0.3 off and the worst 1.2."}}, "run_times": {"this_property": ["Our DFT code, r²SCAN single point (14 atoms, 36 k-points): 11 s on 4 vCPUs (Intel Xeon Platinum 8259CL).", "Our DFT code, HSE06 single point with band energies (14 atoms, 3×3×3 k-mesh, bands at 3 k-points): 88 s on 16 vCPUs (Intel Xeon).", "Our DFT code, r²SCAN single point with band energies (14 atoms, 75 k-points, bands at 4 k-points): 16 s on 4 vCPUs (Intel Xeon 6975P-C).", "Our DFT code, r²SCAN DFPT Γ-point phonons, permittivity and Born charges with their ground state (14 atoms, 36 k-points, further k-points of its own for the field's response): 51 s on 4 vCPUs (Intel Xeon 6975P-C).", "pydefect, finite-size charge corrections, 24 runs: 1 to 4 s each on 4 vCPUs, summing to 57 s.", "Its runs, timed or not, include those on the perfect crystal, and the semilocal search for the defect's structures."]}}